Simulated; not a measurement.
{"formula": "Ti4CN3", "space_group": "Pm-3m", "property": "dilute substitutional solute", "of": {"solute": "Si"}, "method": {"name": "r²SCAN supercell, relaxed in a fixed cell and corrected for its strain", "program": "dft", "known_error": "In pure non-magnetic metals, plain r²SCAN missed 22 measured heats of solution by 0.13 eV on average and up to 0.5, 32 changes of volume by 0.6 Å³ and up to 3.8, with transition metals' the worst, and 18 bindings with a vacancy by 0.07 eV and up to 0.2, and all three heats at saturation were 0.3 to 0.7 eV too high; no compound was checked."}, "notes": ["One atom of Si took the place of one of Ti or N or C in a supercell of 72 atoms that repeats every 9.5 Å, and the atoms were relaxed in the fixed cell. Each of four unlike sites was calculated.", "No site between the atoms was calculated. Each relaxation kept its starting symmetry, so a lower form with less would have been missed. Zero-point motion and the entropy of vibrations are left out.", "An element's sites are numbered in the order in which the structure lists them."], "structure": {"cell": {"a": 4.254}, "sites": [["Ti", "1a", 0, 0, 0], ["Ti", "3c", 0, 0.5, 0.5], ["C", "1b", 0.5, 0.5, 0.5], ["N", "3d", 0.5, 0, 0]], "relaxed_in": "r²SCAN", "starting_structure": "an ordered model of a disordered alloy, made by putting other elements into a structure from the Materials Project or the Crystallography Open Database and relaxing it with the learned potential PET-OMat"}, "values": {"replaces": "Ti", "site": ["Ti", "1a", 0, 0, 0], "heat_of_solution_from_its_element_eV": 1.75, "chemical_potential_of_the_replaced_atom_for_that_heat_from_its_element_eV": -2.13, "heat_of_solution_at_saturation_eV": 2.35, "change_of_volume_Å3_per_solute_atom": -2.6}, "ground_state": {"method": "r²SCAN", "program": "dft", "energy_above_hull_meV_per_atom": 5, "magnetic_order": "none"}, "notes_on_the_results": {"notes": ["Its heat of solution on Ti1 is 1.75 eV, counted from Si (space group Fd-3m). That is for the growth of the host that favours the solute most, with a chemical potential, counted from the element at 0 K, of −2.13 eV for Ti, in equilibrium with elemental C and solid Ti₆CN₅ from Alexandria. It would be 1.84 eV on Ti2, 3.68 eV on N and 3.70 eV on C, in the growth that favours each. So those differences aren't site preferences. In a growth in which the host is poorest in Ti, the Si prefers the site of Ti1 to that of N by 3.13 eV. In a growth in which the host is poorest in N, the Si prefers the site of Ti1 to that of N by 0.73 eV. In a growth in which the host is poorest in C, the Si prefers the site of Ti1 to that of N by 0.73 eV. At saturation the heat on Ti1 is 2.35 eV, with chemical potentials, counted from the elements at 0 K, of −0.53 eV for Si and −2.06 eV for Ti, in equilibrium with solid Ti₆CN₅ from Alexandria and solid SiC from the Materials Project. That heat depends on how stable solid Ti₆CN₅ really is, for which only a predicted structure was used. The higher that is, the less dissolves.", "Relaxing moves the nearest atoms: 6 N by 0.16 Å inwards on average. By the cell's stress and the host's bulk modulus, each atom of Si would shrink the crystal by 2.6 Å³, or 28% of a mean atom's volume. No moment was put on the solute."]}, "run_times": {"this_property": ["Choice of a supercell: 2 s on 16 vCPUs (AMD EPYC).", "r²SCAN single point, 11 runs: from 19 s (72 atoms, 3×3×3 k-mesh, spin-polarised) to 3.0 min (72 atoms, 6×6×6 k-mesh) on 16 vCPUs (AMD EPYC), summing to 12 min.", "r²SCAN relaxation in a fixed cell, 8 runs (72 atoms, 3×3×3 k-mesh): from 19 s (4 steps) to 2.6 min (6 steps) on 16 vCPUs, summing to 6.5 min.", "Together these used 5.0 vCPU-hours.", "Its runs, timed or not, include those on the perfect crystal, but not any shared ones behind its elements' energies and its competing phases."]}}